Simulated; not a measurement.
{"formula": "NaRa4CuO4(CO3)2", "space_group": "I-42m", "property": "band gap", "method": {"name": "HSE06, without phonons or spin–orbit coupling, but for the values that name the coupling", "program": "dft", "known_error": "In our one test on a compound with trivalent Cu, Ag or Au, the mixed-valent AgO, HSE06's gap was a few tenths of an eV narrower than the measured one, though it often overstates other metals' gaps between d levels."}, "notes": ["If this gap lies between the filled and the empty d levels of Cu, HSE06 may overstate it, since in pyrite it sets such levels over 1 eV farther apart than GW does (Zhang and Jiang, 2021, Front. Chem. 9, 747972).", "The change that spin–orbit coupling makes to the gap is from HSE06 made self-consistent with it.", "Coordinates of k are in the reciprocal axes of the conventional cell.", "The remaining notes are on the crystal's structure and ground state.", "Nearly all the compounds of Ra from which the hull is built are copies of like elements' compounds, so a missing competing phase is likelier than usual."], "structure": {"cell": {"a": 5.943, "c": 15.809}, "sites": [["Na", "2a", 0, 0, 0], ["Ra", "8h", 0, 0.5, 0.1186], ["Cu", "2b", 0, 0, 0.5], ["C", "4e", 0, 0, 0.2286], ["O", "4e", 0, 0, 0.1462], ["O", "8i", 0.134, 0.134, 0.2676], ["O", "8i", 0.2202, 0.2202, 0.5015]], "relaxed_in": "r²SCAN", "starting_structure": "a guess, made by putting other elements into another crystal's structure, with its cell estimated from like compounds, by learned potentials and a fit to DFT's volumes"}, "values": {"band_gap_eV": 2.7, "gap_type": "indirect", "valence_top_at": "zone-boundary point k = (0, 0, 1)", "conduction_bottom_at": "zone-boundary point k = (0.5, 0.5, 0.5)", "least_direct_gap_eV": 3.28, "least_direct_gap_at": "zone-boundary point k = (0.5, 0.5, 0)", "band_gap_with_spin_orbit_eV": 2.71, "least_direct_gap_with_spin_orbit_eV": 3.25}, "ground_state": {"method": "r²SCAN", "program": "dft", "energy_above_hull_meV_per_atom": 0, "band_gap_eV": 1.44, "band_gap_with_spin_orbit_eV": 1.44, "magnetic_order": "none"}, "notes_on_the_results": {"notes": ["In hindsight, the test on AgO probably shows no error of HSE06's."]}, "run_times": {"this_property": ["HSE06 single point with band energies (18 atoms, 75 k-points, bands at 4 k-points): 51 s on 32 vCPUs (Intel Xeon).", "HSE06 single point with band energies (18 atoms, 16 k-points, bands at 1 k-point): 23 s on 16 vCPUs (Intel Xeon).", "HSE06+SOC single point with band energies (18 atoms, 16 k-points, bands at 1 k-point): 9.2 min on 32 vCPUs (Intel Xeon).", "Together these used 5.5 vCPU-hours."]}}